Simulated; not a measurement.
{"formula": "HfCu3", "space_group": "Pmmn", "property": "relaxed structure and formation energy", "method": {"name": "r²SCAN", "program": "dft", "known_error": "On alloys and other crystals with few anions or none in our tests, it missed measured formation enthalpies by 0.05 eV per atom and volumes by 1.5% on average. Its competing phases and elements may have used any of our builds. Put on one zero, their energies agreed within 0.13 meV per atom in nine of ten, but about one magnetic run in fifty ended in another state."}, "notes": ["A learned potential took the relaxation's first steps, and DFT finished it. No distortion of lower symmetry was looked for, except any that an order of spins or orbitals brings, so the crystal may be unstable against one.", "The values with spin–orbit coupling rest on a further run, with no atom moved. All the others leave it out.", "The hull is built from a list of measured and predicted phases of these elements, in the same method. Most of those were relaxed by a learned potential and then loosely by DFT, which in a few left the potential's cell as it was.", "In our tests the cohesive energies of 22 transition metals missed by 0.4 eV per atom on average, and a compound carries its elements' errors in proportion.", "The states at the Fermi level are averaged over about 0.1 eV.", "A label such as Cu1 counts that element's sites, in the structure's order.", "The formation energy is relative to hcp Hf and fcc Cu."], "values": {"formation_energy_eV_per_atom": -0.136, "energy_above_hull_meV_per_atom": 35, "cohesive_energy_eV_per_atom": 4.65, "band_gap_eV": 0.0, "states_at_fermi_level_per_eV_per_atom": 0.49, "unenhanced_sommerfeld_coefficient_mJ_per_K2_per_mol_of_atoms": 1.16, "density_g_per_cm3": 11.05, "volume_Å3_per_atom": 13.87, "magnetic_order": "none", "formation_energy_with_spin_orbit_eV_per_atom": -0.138, "band_gap_with_spin_orbit_eV": 0.0, "states_at_fermi_level_with_spin_orbit_per_eV_per_atom": 0.49, "dimensions_of_bonding": 3, "is_polar": false, "nearest_neighbours_Å": {"Cu–Cu": 2.51, "Hf–Cu": 2.66}, "neighbours": {"Hf": "12 Cu at 2.66 to 2.80 Å [anticuboctahedron]", "Cu1": "8 Cu (2 at 2.51, 4 at 2.71 and 2 at 2.76 Å) and 4 Hf (2 at 2.70 and 2 at 2.80 Å) [anticuboctahedron]", "Cu2": "8 Cu at 2.51 to 2.88 Å and 4 Hf (1 at 2.66, 1 at 2.70 and 2 at 2.72 Å) [anticuboctahedron]"}, "shortest_distances_of_other_pairs_Å": {"Hf–Hf": 3.82}, "lowest_mixture_of_other_formulas": [{"formula": "Hf2Cu7", "space_group": "C2/m", "share_of_atoms": 0.853, "formation_energy_eV_per_atom": -0.168, "structure_is_by_analogy": true}, {"formula": "Hf7Cu10", "space_group": "Cmce", "share_of_atoms": 0.147, "formation_energy_eV_per_atom": -0.19, "structure_is_from": "the Materials Project"}], "energy_above_that_mixture_meV_per_atom": 35}, "structure": {"origin_choice": 2, "cell": {"a": 4.399, "b": 5.58, "c": 4.521}, "sites": [["Hf", "2a", 0.25, 0.25, 0.1539], ["Cu", "2b", 0.25, 0.75, 0.1928], ["Cu", "4e", 0.25, 0.5078, 0.6594]], "relaxed_in": "r²SCAN", "before_relaxation": {"source": "a calculated one from the Alexandria database", "space_group": "Pmmn", "origin_choice": 2, "cell": {"a": 4.463, "b": 5.632, "c": 4.548}, "sites": [["Hf", "2a", 0.25, 0.25, 0.1544], ["Cu", "2b", 0.25, 0.75, 0.188], ["Cu", "4e", 0.25, 0.5093, 0.6598]]}}, "notes_on_the_results": {"notes": ["Learned potentials relaxed some other structures of this formula and put them higher, and DFT didn't calculate them, so one may still be lower. The nearest are in space groups Fm-3m and I4/mmm, and are estimated to lie about 40 and 50 meV per atom higher.", "The relaxed crystal is itself among the listed phases, one built by analogy.", "No lower state came from starting with parallel or opposed spins."]}, "run_times": {"relaxation_and_ground_state": ["The learned potential PET-MAD, first guess at the structure, which DFT may not use (8 atoms): 10 s on 4 vCPUs (AMD EPYC).", "r²SCAN single point, 9 runs (8 atoms): from 7 s (300 k-points, light settings) to 27 s (768 k-points) on 4 vCPUs (AMD EPYC), summing to 2.0 min.", "r²SCAN single point, 4 runs (16 atoms, spin-polarised, light settings): from 11 s (144 k-points) to 15 s (150 k-points) on 16 vCPUs (AMD EPYC), summing to 52 s.", "r²SCAN relaxation, 2 runs (8 atoms): 11 s (320 k-points, 7 steps) and 16 s (768 k-points, 4 steps) on 16 vCPUs (AMD EPYC).", "r²SCAN single point with band energies (8 atoms, 392 k-points, bands at 354 k-points): 10 s on 16 vCPUs (AMD EPYC).", "r²SCAN single point with density of states (8 atoms, 192 k-points, 1,536-point k-mesh for the density of states): 25 s on 4 vCPUs (AMD EPYC).", "r²SCAN+SOC single point with density of states (8 atoms, 192 k-points, 1,536-point k-mesh for the density of states): 19 s on 16 vCPUs (AMD EPYC).", "Together these used 39 vCPU-minutes."]}}